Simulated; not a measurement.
{"formula": "Na3Cd2Cl7", "space_group": "Cmc2_1", "property": "spin–orbit splittings at the band edges", "method": {"name": "r²SCAN with spin–orbit coupling", "program": "dft", "known_error": "In our tests on 11 semiconductors with no atom heavier than tellurium, r²SCAN's split-off energies were typically 5% under the measured ones (in Carrier and Wei, arXiv:cond-mat/0403409), while its gaps are usually too narrow, and its spin splittings have had only one test against measurement (Sakano et al., arXiv:1205.3005)."}, "notes": ["The bands, and so the gap, were made self-consistent with spin–orbit coupling, with no atom moved.", "The remaining notes are on the crystal's structure and ground state.", "The gap of a halide in r²SCAN is typically 25 to 35% too narrow, by our tests."], "values": {"r²SCAN_gap_without_the_coupling_eV": 3.85, "r²SCAN_gap_with_the_coupling_eV": 3.85, "valence_top_at": "Γ", "conduction_bottom_at": "Γ", "valence_spin_splitting_meV": 2, "valence_spin_splitting_coefficient_α_eV_Å": "under 0.05", "conduction_spin_splitting_meV": 0, "conduction_spin_splitting_coefficient_α_eV_Å": "under 0.05"}, "structure": {"cell": {"a": 23.464, "b": 6.773, "c": 7.24}, "sites": [["Na", "4a", 0, 0.2245, 0], ["Na", "8b", 0.1918, 0.2501, 0.1828], ["Cd", "8b", 0.1049, 0.2477, 0.5897], ["Cl", "4a", 0, 0.385, 0.6381], ["Cl", "8b", 0.0752, 0.0728, 0.2715], ["Cl", "8b", 0.1337, 0.4353, 0.8953], ["Cl", "8b", 0.2068, 0.1196, 0.54]], "relaxed_in": "r²SCAN", "starting_structure": "a calculated one from the Alexandria database"}, "ground_state": {"method": "r²SCAN", "program": "dft", "energy_above_hull_meV_per_atom": 21, "magnetic_order": "none"}, "notes_on_the_results": {"notes": ["Without the coupling, neither edge is a threefold level that lies clear of the other bands, so no split-off energy is given.", "Spins at the valence edge: the band's two branches lie 1.8 meV apart. The edge lies 0.045 Å⁻¹ from Γ, where time reversal makes them meet, and under 1 meV higher than the band there. Near Γ they have no splitting that is linear in k, or one with a coefficient under 0.05 eV Å. The fit gives about 0.022, which is too small to be resolved here.", "Spins at the conduction edge: the band's two branches lie within 1 meV of each other. Near Γ they have no splitting that is linear in k, or one with a coefficient under 0.05 eV Å."]}, "run_times": {"this_property": ["r²SCAN+SOC single point with band energies (24 atoms, 20 k-points, with a search for the band edges over many further k-points): 2.2 min on 16 vCPUs (Intel Xeon)."]}}